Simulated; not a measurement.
{"formula": "Cu4Au2Ga", "space_group": "Cmmm", "property": "relaxed structure and formation energy", "method": {"name": "r²SCAN", "program": "dft", "known_error": "On alloys and other crystals with few anions or none in our tests, it missed measured formation enthalpies by 0.05 eV per atom and volumes by 1.5% on average. Its competing phases and elements may have used any of our builds. Put on one zero, their energies agreed within 0.13 meV per atom in nine of ten, but about one magnetic run in fifty ended in another state."}, "notes": ["A learned potential took the relaxation's first steps, and DFT finished it. No distortion of lower symmetry was looked for, except any that an order of spins or orbitals brings, so the crystal may be unstable against one.", "The values with spin–orbit coupling rest on a further run, with no atom moved. All the others leave it out.", "The hull is built from a list of measured and predicted phases of these elements, in the same method. Most of those were relaxed by a learned potential and then loosely by DFT, which in a few left the potential's cell as it was.", "In our tests the cohesive energies of 22 transition metals missed by 0.4 eV per atom on average, and a compound carries its elements' errors in proportion.", "The states at the Fermi level are averaged over about 0.1 eV.", "A label such as Cu1 counts that element's sites, in the structure's order.", "The formation energy is relative to fcc Cu, fcc Au and α-Ga.", "Our list of phases has no other structure of this formula, so none was compared."], "structure": {"cell": {"a": 6.957, "b": 7.988, "c": 3.605}, "sites": [["Cu", "4e", 0.25, 0.25, 0], ["Cu", "4j", 0, 0.2247, 0.5], ["Au", "4h", 0.297, 0, 0.5], ["Ga", "2a", 0, 0, 0]], "relaxed_in": "r²SCAN", "before_relaxation": {"source": "a calculated one from the Alexandria database", "space_group": "Cmmm", "cell": {"a": 7.012, "b": 8.106, "c": 3.675}, "sites": [["Cu", "4e", 0.25, 0.25, 0], ["Cu", "4j", 0, 0.2247, 0.5], ["Au", "4h", 0.2962, 0, 0.5], ["Ga", "2a", 0, 0, 0]]}}, "values": {"formation_energy_eV_per_atom": -0.019, "energy_above_hull_meV_per_atom": 70, "cohesive_energy_eV_per_atom": 3.63, "band_gap_eV": 0.0, "states_at_fermi_level_per_eV_per_atom": 0.35, "unenhanced_sommerfeld_coefficient_mJ_per_K2_per_mol_of_atoms": 0.83, "density_g_per_cm3": 11.9, "volume_Å3_per_atom": 14.31, "magnetic_order": "none", "formation_energy_with_spin_orbit_eV_per_atom": -0.027, "band_gap_with_spin_orbit_eV": 0.0, "states_at_fermi_level_with_spin_orbit_per_eV_per_atom": 0.35, "dimensions_of_bonding": 3, "is_polar": false, "nearest_neighbours_Å": {"Cu–Cu": 2.51, "Cu–Ga": 2.54, "Cu–Au": 2.61}, "neighbours": {"Cu1": "4 Cu at 2.51 Å, 2 Ga at 2.65 Å and 4 Au at 2.71 Å", "Cu2": "4 Cu at 2.51 Å, 2 Ga at 2.54 Å and 4 Au (2 at 2.61 and 2 at 2.74 Å)", "Au": "8 Cu (2 at 2.61, 4 at 2.71 and 2 at 2.74 Å), 2 Ga at 2.74 Å and 1 Au at 2.82 Å", "Ga": "8 Cu (4 at 2.54 and 4 at 2.65 Å) and 4 Au at 2.74 Å [cuboctahedron]"}, "shortest_distances_of_other_pairs_Å": {"Ga–Ga": 3.6}, "lowest_mixture_of_other_formulas": [{"formula": "Cu3Au", "space_group": "Pm-3m", "share_of_atoms": 0.667, "formation_energy_eV_per_atom": -0.041, "structure_is_from": "the Materials Project"}, {"formula": "AuGa", "space_group": "Pnma", "share_of_atoms": 0.238, "formation_energy_eV_per_atom": -0.219, "structure_is_from": "the Materials Project"}, {"formula": "Cu3Ga", "space_group": "P6_3/mmc", "share_of_atoms": 0.095, "formation_energy_eV_per_atom": -0.105, "structure_is_from": "the Materials Project"}], "energy_above_that_mixture_meV_per_atom": 70}, "notes_on_the_results": {"notes": ["No lower state came from starting with parallel spins."]}, "run_times": {"relaxation_and_ground_state": ["The learned potential PET-MAD, first guess at the structure, which DFT may not use (7 atoms): 13 s on 4 vCPUs (Intel Xeon).", "r²SCAN single point, 5 runs (7 atoms): from 9 s (300 k-points, light settings) to 23 s (882 k-points) on 4 vCPUs (AMD EPYC), summing to 68 s.", "r²SCAN relaxation (7 atoms, 360 k-points, 6 steps): 15 s on 4 vCPUs (AMD EPYC).", "r²SCAN single point with band energies (7 atoms, 432 k-points, bands at 336 k-points): 11 s on 16 vCPUs (AMD EPYC).", "r²SCAN single point with density of states (7 atoms, 216 k-points, 1,728-point k-mesh for the density of states): 16 s on 4 vCPUs (AMD EPYC).", "r²SCAN+SOC single point with density of states (7 atoms, 216 k-points, 1,728-point k-mesh for the density of states): 24 s on 16 vCPUs (AMD EPYC).", "Together these used 17 vCPU-minutes."]}}